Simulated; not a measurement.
{"material": "amorphous B₀.₇Hf₀.₃O₁.₆₅ on 4H-SiC", "family": "amorphous insulators on GaN and silicon carbide", "design": {"channel": "4H-SiC", "host": "B", "guest": "Hf", "share": 0.3, "nitrogen": 0}, "what": "one periodic stack of amorphous B₀.₇Hf₀.₃O₁.₆₅ and 4H-SiC(0001), with two interfaces", "formula": "Hf12B28C120H24O78Si120", "method": "Quenched from the melt with the learned potential PET-MAD, and partly relaxed in r²SCAN with the channel's inner planes held. The barriers use this stack's line-up, HSE06 edges for the channel, and dielectric-dependent PBE0 edges for the vibrating glass. The channel is two mirrored halves, whose backs are capped with hydrogen and face each other across a gap.", "check_against_measurements": {"summary": "Barriers for holes were compared with 18 photoemission values from three groups, mostly of simple oxides on GaN. A change of insulator within one group's values was 0.63 eV off, against 1.03 eV for predicting no change, but among the metal oxides alone it was hardly better than predicting no change. Barriers for electrons failed the same check (1.6 eV off, no better than no change), and oxynitrides, the interface's own dipole and the other properties are unchecked.", "properties": {"barrier for holes": {"bar": "missed, with an error in a change of 0.63 eV, where 0.5 was allowed and predicting no change gives 1.03", "least_change_taken_as_resolved": "0.65 eV"}}, "failed": {"barrier for electrons": "an error in a change of 1.63 eV, against a bar of 0.50 and 1.60 for predicting no change"}}, "known_limit": "Against 12 measured cases on GaN and SiC, ten of this method's conduction edges were within about 0.8 eV, as often high as low. MgO's was about 3 eV too low, and that of an oxide of Al and Ti 1.5 eV too high. So a change in the barrier for electrons between insulators was no better than predicting none.", "caveats": ["By our own rule, a cell is partly crystallised if its cations' strongest Bragg peak is over half a perfect crystal's. Glassy ones have 0.15 to 0.4 of it, and some lie between.", "The hybrid's gaps of these glasses can miss those of real films by about 2 eV either way. Silica's is 9.9 eV against a measured 8.9 (Afanas'ev and Stesmans, 2000), and MgO's barriers on GaN are 2.3 eV for holes and 0.1 for electrons, against a measured 1.2 and 2.8 (Supardan and colleagues, 2019)."], "quench_ps": 13.8, "partly_crystallised": false, "strongest_bragg_peak_of_the_cations": 0.195, "barriers_ev": {"electrons": 2.772, "holes": 2.481}, "r2scan_gap_at_one_k_point_ev": 2.769, "largest_force_left_ev_angstrom": 0.057, "structure_from_learned_potential": {"lattice_angstrom": [[9.228, 5.328, 0.0], [-9.228, 5.328, 0.0], [0.0, 0.0, 44.811]], "sites_fractional": [["Si", 0.9982, 0.5022, 0.6117], ["Si", 0.1622, 0.8343, 0.6107], ["Si", 0.0036, 0.9996, 0.6118], ["Si", 0.1645, 0.3412, 0.6143], ["Si", 0.3358, 0.6714, 0.6109], ["Si", 0.3364, 0.1675, 0.6108], ["Si", 0.5034, 0.5059, 0.6106], ["Si", 0.6676, 0.8385, 0.6111], ["Si", 0.4961, 0.004, 0.6109], ["Si", 0.6687, 0.3363, 0.6095], ["Si", 0.8268, 0.6661, 0.6109], ["Si", 0.8348, 0.1697, 0.6116], ["C", 0.167, 0.6693, 0.598], ["C", 0.33, 0.9997, 0.5964], ["C", 0.1687, 0.1719, 0.5997], ["C", 0.3339, 0.5025, 0.5984], ["C", 0.5014, 0.8394, 0.5977], ["C", 0.5007, 0.3362, 0.5971], ["C", 0.6658, 0.672, 0.5964], ["C", 0.8373, 0.0034, 0.5984], ["C", 0.6667, 0.1673, 0.5974], ["C", 0.8333, 0.5034, 0.5969], ["C", 0.9956, 0.8314, 0.597], ["C", 0.999, 0.3355, 0.5975], ["Si", 0.1666, 0.6671, 0.5555], ["Si", 0.3326, 0.9996, 0.5548], ["Si", 0.167, 0.1681, 0.5563], ["Si", 0.333, 0.4999, 0.5558], ["Si", 0.5001, 0.8344, 0.5553], ["Si", 0.4999, 0.3338, 0.5551], ["Si", 0.6666, 0.6678, 0.5549], ["Si", 0.8344, 0.0007, 0.5557], ["Si", 0.6669, 0.1667, 0.5552], ["Si", 0.8336, 0.5007, 0.5551], ["Si", 0.9988, 0.8326, 0.5551], ["Si", 0.9999, 0.3335, 0.5556], ["C", 0.1667, 0.5, 0.5414], ["C", 0.3333, 0.8333, 0.5414], ["C", 0.1667, 1.0, 0.5414], ["C", 0.3333, 0.3333, 0.5414], ["C", 0.5, 0.6667, 0.5414], ["C", 0.5, 0.1667, 0.5414], ["C", 0.6667, 0.5, 0.5414], ["C", 0.8333, 0.8333, 0.5414], ["C", 0.6667, 1.0, 0.5414], ["C", 0.8333, 0.3333, 0.5414], ["C", 0.0, 0.6667, 0.5414], ["C", 0.0, 0.1667, 0.5414], ["Si", 0.1667, 0.5, 0.4992], ["Si", 0.3333, 0.8333, 0.4992], ["Si", 0.1667, 1.0, 0.4992], ["Si", 0.3333, 0.3333, 0.4992], ["Si", 0.5, 0.6667, 0.4992], ["Si", 0.5, 0.1667, 0.4992], ["Si", 0.6667, 0.5, 0.4992], ["Si", 0.8333, 0.8333, 0.4992], ["Si", 0.6667, 1.0, 0.4992], ["Si", 0.8333, 0.3333, 0.4992], ["Si", 0.0, 0.6667, 0.4992], ["Si", 0.0, 0.1667, 0.4992], ["C", 0.1667, 0.6667, 0.4851], ["C", 0.3333, 0.0, 0.4851], ["C", 0.1667, 0.1667, 0.4851], ["C", 0.3333, 0.5, 0.4851], ["C", 0.5, 0.8333, 0.4851], ["C", 0.5, 0.3333, 0.4851], ["C", 0.6667, 0.6667, 0.4851], ["C", 0.8333, 0.0, 0.4851], ["C", 0.6667, 0.1667, 0.4851], ["C", 0.8333, 0.5, 0.4851], ["C", 0.0, 0.8333, 0.4851], ["C", 0.0, 0.3333, 0.4851], ["Si", 0.1667, 0.6667, 0.443], ["Si", 0.3333, 0.0, 0.443], ["Si", 0.1667, 0.1667, 0.443], ["Si", 0.3333, 0.5, 0.443], ["Si", 0.5, 0.8333, 0.443], ["Si", 0.5, 0.3333, 0.443], ["Si", 0.6667, 0.6667, 0.443], ["Si", 0.8333, 0.0, 0.443], ["Si", 0.6667, 0.1667, 0.443], ["Si", 0.8333, 0.5, 0.443], ["Si", 0.0, 0.8333, 0.443], ["Si", 0.0, 0.3333, 0.443], ["C", 1.0, 0.5, 0.4291], ["C", 0.1667, 0.8333, 0.4291], ["C", 0.0, 0.0, 0.4291], ["C", 0.1667, 0.3333, 0.4291], ["C", 0.3333, 0.6667, 0.4291], ["C", 0.3333, 0.1667, 0.4291], ["C", 0.5, 0.5, 0.4291], ["C", 0.6667, 0.8333, 0.4291], ["C", 0.5, 1.0, 0.4291], ["C", 0.6667, 0.3333, 0.4291], ["C", 0.8333, 0.6667, 0.4291], ["C", 0.8333, 0.1667, 0.4291], ["Si", 1.0, 0.5, 0.3868], ["Si", 0.1667, 0.8333, 0.3868], ["Si", 0.0, 0.0, 0.3868], ["Si", 0.1667, 0.3333, 0.3868], ["Si", 0.3333, 0.6667, 0.3868], ["Si", 0.3333, 0.1667, 0.3868], ["Si", 0.5, 0.5, 0.3868], ["Si", 0.6667, 0.8333, 0.3868], ["Si", 0.5, 1.0, 0.3868], ["Si", 0.6667, 0.3333, 0.3868], ["Si", 0.8333, 0.6667, 0.3868], ["Si", 0.8333, 0.1667, 0.3868], ["C", 0.1667, 0.6667, 0.3727], ["C", 0.3333, 0.0, 0.3727], ["C", 0.1667, 0.1667, 0.3727], ["C", 0.3333, 0.5, 0.3727], ["C", 0.5, 0.8333, 0.3727], ["C", 0.5, 0.3333, 0.3727], ["C", 0.6667, 0.6667, 0.3727], ["C", 0.8333, 0.0, 0.3727], ["C", 0.6667, 0.1667, 0.3727], ["C", 0.8333, 0.5, 0.3727], ["C", 0.0, 0.8333, 0.3727], ["C", 0.0, 0.3333, 0.3727], ["H", 0.1667, 0.6667, 0.3488], ["H", 0.3333, 0.0, 0.3488], ["H", 0.1667, 0.1667, 0.3488], ["H", 0.3333, 0.5, 0.3488], ["H", 0.5, 0.8333, 0.3488], ["H", 0.5, 0.3333, 0.3488], ["H", 0.6667, 0.6667, 0.3488], ["H", 0.8333, 0.0, 0.3488], ["H", 0.6667, 0.1667, 0.3488], ["H", 0.8333, 0.5, 0.3488], ["H", 0.0, 0.8333, 0.3488], ["H", 0.0, 0.3333, 0.3488], ["Si", 0.9916, 0.4978, 0.0016], ["Si", 0.1675, 0.8341, 0.9995], ["Si", 0.0068, 0.0051, 0.999], ["Si", 0.1614, 0.3351, 0.0018], ["Si", 0.3343, 0.6652, 0.9984], ["Si", 0.3272, 0.1673, 0.0], ["Si", 0.5002, 0.501, 0.9985], ["Si", 0.6664, 0.8328, 0.9987], ["Si", 0.492, 0.9957, 0.9998], ["Si", 0.6668, 0.3334, 0.0018], ["Si", 0.8357, 0.6685, 0.9995], ["Si", 0.8364, 0.1678, 0.0006], ["C", 0.165, 0.6655, 0.0124], ["C", 0.3299, 0.0007, 0.0141], ["C", 0.1654, 0.1701, 0.0151], ["C", 0.3325, 0.4994, 0.0137], ["C", 0.4989, 0.8332, 0.0136], ["C", 0.4978, 0.3321, 0.0129], ["C", 0.6676, 0.667, 0.0134], ["C", 0.8356, 0.9996, 0.0126], ["C", 0.6641, 0.1624, 0.0129], ["C", 0.8302, 0.5012, 0.0158], ["C", 0.0027, 0.8362, 0.0132], ["C", 0.9965, 0.3352, 0.0158], ["Si", 0.1667, 0.6666, 0.0557], ["Si", 0.3324, 0.9999, 0.0562], ["Si", 0.1664, 0.1671, 0.0566], ["Si", 0.3337, 0.5003, 0.0559], ["Si", 0.4999, 0.8331, 0.0557], ["Si", 0.4994, 0.3335, 0.0558], ["Si", 0.6668, 0.6666, 0.0556], ["Si", 0.8338, 0.9995, 0.0556], ["Si", 0.6661, 0.1653, 0.0559], ["Si", 0.8327, 0.5005, 0.057], ["Si", 0.0006, 0.8341, 0.0558], ["Si", 0.9994, 0.3337, 0.0571], ["C", 0.1667, 0.5, 0.0701], ["C", 0.3333, 0.8333, 0.0701], ["C", 0.1667, 1.0, 0.0701], ["C", 0.3333, 0.3333, 0.0701], ["C", 0.5, 0.6667, 0.0701], ["C", 0.5, 0.1667, 0.0701], ["C", 0.6667, 0.5, 0.0701], ["C", 0.8333, 0.8333, 0.0701], ["C", 0.6667, 1.0, 0.0701], ["C", 0.8333, 0.3333, 0.0701], ["C", 0.0, 0.6667, 0.0701], ["C", 0.0, 0.1667, 0.0701], ["Si", 0.1667, 0.5, 0.1124], ["Si", 0.3333, 0.8333, 0.1124], ["Si", 0.1667, 1.0, 0.1124], ["Si", 0.3333, 0.3333, 0.1124], ["Si", 0.5, 0.6667, 0.1124], ["Si", 0.5, 0.1667, 0.1124], ["Si", 0.6667, 0.5, 0.1124], ["Si", 0.8333, 0.8333, 0.1124], ["Si", 0.6667, 1.0, 0.1124], ["Si", 0.8333, 0.3333, 0.1124], ["Si", 0.0, 0.6667, 0.1124], ["Si", 0.0, 0.1667, 0.1124], ["C", 0.1667, 0.6667, 0.1264], ["C", 0.3333, 0.0, 0.1264], ["C", 0.1667, 0.1667, 0.1264], ["C", 0.3333, 0.5, 0.1264], ["C", 0.5, 0.8333, 0.1264], ["C", 0.5, 0.3333, 0.1264], ["C", 0.6667, 0.6667, 0.1264], ["C", 0.8333, 0.0, 0.1264], ["C", 0.6667, 0.1667, 0.1264], ["C", 0.8333, 0.5, 0.1264], ["C", 0.0, 0.8333, 0.1264], ["C", 0.0, 0.3333, 0.1264], ["Si", 0.1667, 0.6667, 0.1686], ["Si", 0.3333, 0.0, 0.1686], ["Si", 0.1667, 0.1667, 0.1686], ["Si", 0.3333, 0.5, 0.1686], ["Si", 0.5, 0.8333, 0.1686], ["Si", 0.5, 0.3333, 0.1686], ["Si", 0.6667, 0.6667, 0.1686], ["Si", 0.8333, 0.0, 0.1686], ["Si", 0.6667, 0.1667, 0.1686], ["Si", 0.8333, 0.5, 0.1686], ["Si", 0.0, 0.8333, 0.1686], ["Si", 0.0, 0.3333, 0.1686], ["C", 1.0, 0.5, 0.1825], ["C", 0.1667, 0.8333, 0.1825], ["C", 0.0, 0.0, 0.1825], ["C", 0.1667, 0.3333, 0.1825], ["C", 0.3333, 0.6667, 0.1825], ["C", 0.3333, 0.1667, 0.1825], ["C", 0.5, 0.5, 0.1825], ["C", 0.6667, 0.8333, 0.1825], ["C", 0.5, 1.0, 0.1825], ["C", 0.6667, 0.3333, 0.1825], ["C", 0.8333, 0.6667, 0.1825], ["C", 0.8333, 0.1667, 0.1825], ["Si", 1.0, 0.5, 0.2248], ["Si", 0.1667, 0.8333, 0.2248], ["Si", 0.0, 0.0, 0.2248], ["Si", 0.1667, 0.3333, 0.2248], ["Si", 0.3333, 0.6667, 0.2248], ["Si", 0.3333, 0.1667, 0.2248], ["Si", 0.5, 0.5, 0.2248], ["Si", 0.6667, 0.8333, 0.2248], ["Si", 0.5, 1.0, 0.2248], ["Si", 0.6667, 0.3333, 0.2248], ["Si", 0.8333, 0.6667, 0.2248], ["Si", 0.8333, 0.1667, 0.2248], ["C", 0.1667, 0.6667, 0.2388], ["C", 0.3333, 0.0, 0.2388], ["C", 0.1667, 0.1667, 0.2388], ["C", 0.3333, 0.5, 0.2388], ["C", 0.5, 0.8333, 0.2388], ["C", 0.5, 0.3333, 0.2388], ["C", 0.6667, 0.6667, 0.2388], ["C", 0.8333, 0.0, 0.2388], ["C", 0.6667, 0.1667, 0.2388], ["C", 0.8333, 0.5, 0.2388], ["C", 0.0, 0.8333, 0.2388], ["C", 0.0, 0.3333, 0.2388], ["H", 0.1667, 0.6667, 0.2627], ["H", 0.3333, 0.0, 0.2627], ["H", 0.1667, 0.1667, 0.2627], ["H", 0.3333, 0.5, 0.2627], ["H", 0.5, 0.8333, 0.2627], ["H", 0.5, 0.3333, 0.2627], ["H", 0.6667, 0.6667, 0.2627], ["H", 0.8333, 0.0, 0.2627], ["H", 0.6667, 0.1667, 0.2627], ["H", 0.8333, 0.5, 0.2627], ["H", 0.0, 0.8333, 0.2627], ["H", 0.0, 0.3333, 0.2627], ["O", 0.6834, 0.7129, 0.7415], ["O", 0.7004, 0.182, 0.8991], ["B", 0.3722, 0.7016, 0.6765], ["O", 0.6382, 0.7426, 0.8345], ["Hf", 0.1891, 0.3356, 0.8944], ["O", 0.5068, 0.7779, 0.6883], ["O", 0.6278, 0.2824, 0.8239], ["B", 0.7471, 0.6357, 0.7517], ["O", 0.6517, 0.469, 0.6849], ["O", 0.4732, 0.5912, 0.7733], ["Hf", 0.5051, 0.6689, 0.9366], ["O", 0.5329, 0.5197, 0.647], ["O", 0.218, 0.4424, 0.7757], ["O", 0.5695, 0.8372, 0.7608], ["B", 0.7889, 0.7887, 0.891], ["O", 0.6971, 0.1448, 0.7405], ["O", 0.0087, 0.0275, 0.7253], ["O", 0.8434, 0.262, 0.6964], ["O", 0.4916, 0.8177, 0.9074], ["B", 0.7724, 0.2621, 0.724], ["B", 0.8761, 0.5297, 0.7248], ["O", 0.3313, 0.9595, 0.9183], ["O", 0.5, 0.9903, 0.8073], ["Hf", 0.5147, 0.0057, 0.895], ["B", 0.3405, 0.366, 0.838], ["O", 0.0572, 0.7546, 0.8351], ["B", 0.2364, 0.3174, 0.7185], ["O", 0.9019, 0.785, 0.9046], ["O", 0.8534, 0.6384, 0.7337], ["B", 0.4533, 0.1192, 0.6606], ["O", 0.4418, 0.039, 0.8544], ["O", 0.9575, 0.4849, 0.9647], ["O", 0.3861, 0.0902, 0.7709], ["O", 0.207, 0.002, 0.8216], ["B", 0.0356, 0.0567, 0.7551], ["O", 0.8659, 0.1879, 0.9643], ["O", 0.004, 0.3003, 0.9214], ["B", 0.5765, 0.7179, 0.7573], ["O", 0.9588, 0.8769, 0.8084], ["O", 0.4017, 0.5141, 0.8398], ["B", 0.2399, 0.0306, 0.7628], ["O", 0.7958, 0.648, 0.6476], ["O", 0.6579, 0.8244, 0.9627], ["O", 0.8173, 0.982, 0.8206], ["B", 0.1729, 0.1232, 0.9482], ["O", 0.1497, 0.8477, 0.6472], ["B", 0.5087, 0.9774, 0.8373], ["O", 0.5002, 0.5113, 0.9626], ["O", 0.1298, 0.9516, 0.6915], ["Hf", 0.8881, 0.3662, 0.893], ["O", 0.8375, 0.1733, 0.6483], ["Hf", 0.5885, 0.5523, 0.8133], ["Hf", 0.0909, 0.5969, 0.8477], ["B", 0.7223, 0.4014, 0.8393], ["O", 0.6944, 0.5129, 0.8432], ["O", 0.3923, 0.907, 0.7261], ["O", 0.1554, 0.3635, 0.6499], ["Hf", 0.1909, 0.7545, 0.7291], ["O", 0.6472, 0.6995, 0.8984], ["O", 0.3456, 0.6656, 0.9625], ["B", 0.6171, 0.3367, 0.6737], ["O", 0.1591, 0.8943, 0.7525], ["O", 0.3014, 0.159, 0.9637], ["O", 0.0405, 0.0266, 0.9626], ["B", 0.3275, 0.9316, 0.9474], ["O", 0.1774, 0.1764, 0.921], ["O", 0.781, 0.3889, 0.732], ["O", 0.3005, 0.7028, 0.8545], ["O", 0.8269, 0.8923, 0.8686], ["B", 0.0759, 0.8777, 0.8225], ["O", 0.0031, 0.5663, 0.7102], ["B", 0.7934, 0.1407, 0.6771], ["O", 0.3522, 0.4089, 0.7366], ["Hf", 0.4686, 0.6955, 0.868], ["O", 0.1766, 0.1151, 0.7657], ["O", 0.8487, 0.4189, 0.852], ["O", 0.6887, 0.3434, 0.9654], ["O", 0.6693, 0.8473, 0.6473], ["O", 0.9963, 0.5034, 0.6474], ["B", 0.1254, 0.0631, 0.7071], ["O", 0.7098, 0.0072, 0.6882], ["B", 0.0994, 0.9278, 0.6618], ["O", 0.2527, 0.641, 0.6945], ["B", 0.1689, 0.5382, 0.7826], ["O", 0.0223, 0.9848, 0.6482], ["O", 0.2018, 0.6478, 0.7623], ["B", 0.6636, 0.5533, 0.6601], ["O", 0.0442, 0.6076, 0.8944], ["Hf", 0.4134, 0.1397, 0.8161], ["O", 0.7128, 0.5715, 0.7787], ["O", 0.4055, 0.3324, 0.8143], ["B", 0.9088, 0.9692, 0.8013], ["B", 0.7601, 0.8759, 0.842], ["O", 0.2391, 0.1998, 0.7056], ["O", 0.3607, 0.529, 0.9016], ["B", 0.6291, 0.8773, 0.674], ["Hf", 0.5231, 0.9919, 0.7593], ["O", 0.9267, 0.0319, 0.7739], ["O", 0.8212, 0.4726, 0.9235], ["O", 0.3583, 0.155, 0.6471], ["O", 0.2525, 0.2707, 0.8581], ["Hf", 0.0737, 0.4441, 0.6821], ["O", 0.4872, 0.0217, 0.6479], ["O", 0.186, 0.8414, 0.9609], ["O", 0.3472, 0.6812, 0.6467], ["O", 0.5277, 0.2017, 0.6854], ["O", 0.6713, 0.3359, 0.6457], ["B", 0.3423, 0.4779, 0.7612], ["B", 0.9985, 0.2697, 0.9509], ["O", 0.0661, 0.3927, 0.8696], ["O", 0.5754, 0.9258, 0.8553], ["O", 0.1307, 0.3274, 0.9655], ["O", 0.4557, 0.9835, 0.9633], ["Hf", 0.9875, 0.6961, 0.9269], ["B", 0.8165, 0.4327, 0.9525], ["O", 0.129, 0.3443, 0.7126], ["O", 0.8609, 0.6705, 0.9639], ["O", 0.0924, 0.5213, 0.8072]]}, "structure_after_r2scan": {"lattice_angstrom": [[9.228, 5.328, 0.0], [-9.228, 5.328, 0.0], [0.0, 0.0, 44.811]], "sites_fractional": [["Si", 0.9994, 0.5005, 0.612], ["Si", 0.1629, 0.8328, 0.6105], ["Si", 0.004, 0.9979, 0.6118], ["Si", 0.1656, 0.3383, 0.6139], ["Si", 0.3363, 0.6697, 0.611], ["Si", 0.3371, 0.1659, 0.611], ["Si", 0.5043, 0.504, 0.6108], ["Si", 0.668, 0.8359, 0.6108], ["Si", 0.4966, 0.0021, 0.6108], ["Si", 0.6694, 0.3348, 0.6097], ["Si", 0.8279, 0.6647, 0.6109], ["Si", 0.835, 0.1675, 0.6115], ["C", 0.1677, 0.6678, 0.5981], ["C", 0.3306, 0.9983, 0.5964], ["C", 0.1694, 0.17, 0.5996], ["C", 0.3349, 0.5012, 0.5985], ["C", 0.5016, 0.8376, 0.5977], ["C", 0.5012, 0.3348, 0.5972], ["C", 0.6665, 0.6702, 0.5964], ["C", 0.8375, 0.0017, 0.5983], ["C", 0.6673, 0.1661, 0.5975], ["C", 0.8343, 0.5019, 0.5971], ["C", 0.9961, 0.8301, 0.5969], ["C", 0.9995, 0.3337, 0.5976], ["Si", 0.1666, 0.6668, 0.5556], ["Si", 0.3327, 0.9994, 0.5549], ["Si", 0.1672, 0.1677, 0.5562], ["Si", 0.3333, 0.4997, 0.5558], ["Si", 0.5002, 0.8343, 0.5553], ["Si", 0.4999, 0.3335, 0.5552], ["Si", 0.6667, 0.6674, 0.5549], ["Si", 0.8346, 0.0004, 0.5556], ["Si", 0.667, 0.1664, 0.5553], ["Si", 0.8338, 0.5005, 0.5552], ["Si", 0.9987, 0.8322, 0.5551], ["Si", 0.9999, 0.3333, 0.5557], ["C", 0.1667, 0.5, 0.5414], ["C", 0.3333, 0.8333, 0.5414], ["C", 0.1667, 1.0, 0.5414], ["C", 0.3333, 0.3333, 0.5414], ["C", 0.5, 0.6667, 0.5414], ["C", 0.5, 0.1667, 0.5414], ["C", 0.6667, 0.5, 0.5414], ["C", 0.8333, 0.8333, 0.5414], ["C", 0.6667, 1.0, 0.5414], ["C", 0.8333, 0.3333, 0.5414], ["C", 0.0, 0.6667, 0.5414], ["C", 0.0, 0.1667, 0.5414], ["Si", 0.1667, 0.5, 0.4992], ["Si", 0.3333, 0.8333, 0.4992], ["Si", 0.1667, 1.0, 0.4992], ["Si", 0.3333, 0.3333, 0.4992], ["Si", 0.5, 0.6667, 0.4992], ["Si", 0.5, 0.1667, 0.4992], ["Si", 0.6667, 0.5, 0.4992], ["Si", 0.8333, 0.8333, 0.4992], ["Si", 0.6667, 1.0, 0.4992], ["Si", 0.8333, 0.3333, 0.4992], ["Si", 0.0, 0.6667, 0.4992], ["Si", 0.0, 0.1667, 0.4992], ["C", 0.1667, 0.6667, 0.4851], ["C", 0.3333, 0.0, 0.4851], ["C", 0.1667, 0.1667, 0.4851], ["C", 0.3333, 0.5, 0.4851], ["C", 0.5, 0.8333, 0.4851], ["C", 0.5, 0.3333, 0.4851], ["C", 0.6667, 0.6667, 0.4851], ["C", 0.8333, 0.0, 0.4851], ["C", 0.6667, 0.1667, 0.4851], ["C", 0.8333, 0.5, 0.4851], ["C", 0.0, 0.8333, 0.4851], ["C", 0.0, 0.3333, 0.4851], ["Si", 0.1667, 0.6667, 0.443], ["Si", 0.3333, 0.0, 0.443], ["Si", 0.1667, 0.1667, 0.443], ["Si", 0.3333, 0.5, 0.443], ["Si", 0.5, 0.8333, 0.443], ["Si", 0.5, 0.3333, 0.443], ["Si", 0.6667, 0.6667, 0.443], ["Si", 0.8333, 0.0, 0.443], ["Si", 0.6667, 0.1667, 0.443], ["Si", 0.8333, 0.5, 0.443], ["Si", 0.0, 0.8333, 0.443], ["Si", 0.0, 0.3333, 0.443], ["C", 1.0, 0.5, 0.4291], ["C", 0.1667, 0.8333, 0.4291], ["C", 0.0, 0.0, 0.4291], ["C", 0.1667, 0.3333, 0.4291], ["C", 0.3333, 0.6667, 0.4291], ["C", 0.3333, 0.1667, 0.4291], ["C", 0.5, 0.5, 0.4291], ["C", 0.6667, 0.8333, 0.4291], ["C", 0.5, 1.0, 0.4291], ["C", 0.6667, 0.3333, 0.4291], ["C", 0.8333, 0.6667, 0.4291], ["C", 0.8333, 0.1667, 0.4291], ["Si", 1.0, 0.5, 0.3868], ["Si", 0.1667, 0.8333, 0.3868], ["Si", 0.0, 0.0, 0.3868], ["Si", 0.1667, 0.3333, 0.3868], ["Si", 0.3333, 0.6667, 0.3868], ["Si", 0.3333, 0.1667, 0.3868], ["Si", 0.5, 0.5, 0.3868], ["Si", 0.6667, 0.8333, 0.3868], ["Si", 0.5, 1.0, 0.3868], ["Si", 0.6667, 0.3333, 0.3868], ["Si", 0.8333, 0.6667, 0.3868], ["Si", 0.8333, 0.1667, 0.3868], ["C", 0.1667, 0.6667, 0.3727], ["C", 0.3333, 0.0, 0.3727], ["C", 0.1667, 0.1667, 0.3727], ["C", 0.3333, 0.5, 0.3727], ["C", 0.5, 0.8333, 0.3727], ["C", 0.5, 0.3333, 0.3727], ["C", 0.6667, 0.6667, 0.3727], ["C", 0.8333, 0.0, 0.3727], ["C", 0.6667, 0.1667, 0.3727], ["C", 0.8333, 0.5, 0.3727], ["C", 0.0, 0.8333, 0.3727], ["C", 0.0, 0.3333, 0.3727], ["H", 0.1667, 0.6667, 0.3488], ["H", 0.3333, 0.0, 0.3488], ["H", 0.1667, 0.1667, 0.3488], ["H", 0.3333, 0.5, 0.3488], ["H", 0.5, 0.8333, 0.3488], ["H", 0.5, 0.3333, 0.3488], ["H", 0.6667, 0.6667, 0.3488], ["H", 0.8333, 0.0, 0.3488], ["H", 0.6667, 0.1667, 0.3488], ["H", 0.8333, 0.5, 0.3488], ["H", 0.0, 0.8333, 0.3488], ["H", 0.0, 0.3333, 0.3488], ["Si", 0.992, 0.496, 0.0018], ["Si", 0.1679, 0.8323, 0.9998], ["Si", 0.0062, 0.0027, 0.9994], ["Si", 0.1618, 0.3328, 0.0022], ["Si", 0.3344, 0.663, 0.9986], ["Si", 0.3277, 0.1649, 0.0005], ["Si", 0.5, 0.4983, 0.9991], ["Si", 0.666, 0.8305, 0.9989], ["Si", 0.4924, 0.9942, 0.0], ["Si", 0.6666, 0.3315, 0.0021], ["Si", 0.8358, 0.6662, 0.9995], ["Si", 0.8359, 0.1656, 0.001], ["C", 0.1651, 0.6637, 0.0124], ["C", 0.3303, 0.9989, 0.0144], ["C", 0.1656, 0.1682, 0.0153], ["C", 0.3324, 0.4975, 0.0139], ["C", 0.4989, 0.8317, 0.0136], ["C", 0.498, 0.3301, 0.0133], ["C", 0.6679, 0.6652, 0.0135], ["C", 0.835, 0.9976, 0.0128], ["C", 0.6641, 0.161, 0.0131], ["C", 0.8304, 0.4994, 0.0159], ["C", 0.0025, 0.8342, 0.0132], ["C", 0.9968, 0.3336, 0.0158], ["Si", 0.1665, 0.6661, 0.0557], ["Si", 0.3323, 0.9996, 0.0563], ["Si", 0.1664, 0.1668, 0.0567], ["Si", 0.3335, 0.4998, 0.0559], ["Si", 0.4998, 0.8328, 0.0557], ["Si", 0.4993, 0.333, 0.0559], ["Si", 0.667, 0.6663, 0.0556], ["Si", 0.8337, 0.9991, 0.0556], ["Si", 0.666, 0.1649, 0.056], ["Si", 0.8327, 0.5003, 0.0569], ["Si", 0.0006, 0.8337, 0.0558], ["Si", 0.9994, 0.3335, 0.057], ["C", 0.1667, 0.5, 0.0701], ["C", 0.3333, 0.8333, 0.0701], ["C", 0.1667, 1.0, 0.0701], ["C", 0.3333, 0.3333, 0.0701], ["C", 0.5, 0.6667, 0.0701], ["C", 0.5, 0.1667, 0.0701], ["C", 0.6667, 0.5, 0.0701], ["C", 0.8333, 0.8333, 0.0701], ["C", 0.6667, 1.0, 0.0701], ["C", 0.8333, 0.3333, 0.0701], ["C", 0.0, 0.6667, 0.0701], ["C", 0.0, 0.1667, 0.0701], ["Si", 0.1667, 0.5, 0.1124], ["Si", 0.3333, 0.8333, 0.1124], ["Si", 0.1667, 1.0, 0.1124], ["Si", 0.3333, 0.3333, 0.1124], ["Si", 0.5, 0.6667, 0.1124], ["Si", 0.5, 0.1667, 0.1124], ["Si", 0.6667, 0.5, 0.1124], ["Si", 0.8333, 0.8333, 0.1124], ["Si", 0.6667, 1.0, 0.1124], ["Si", 0.8333, 0.3333, 0.1124], ["Si", 0.0, 0.6667, 0.1124], ["Si", 0.0, 0.1667, 0.1124], ["C", 0.1667, 0.6667, 0.1264], ["C", 0.3333, 0.0, 0.1264], ["C", 0.1667, 0.1667, 0.1264], ["C", 0.3333, 0.5, 0.1264], ["C", 0.5, 0.8333, 0.1264], ["C", 0.5, 0.3333, 0.1264], ["C", 0.6667, 0.6667, 0.1264], ["C", 0.8333, 0.0, 0.1264], ["C", 0.6667, 0.1667, 0.1264], ["C", 0.8333, 0.5, 0.1264], ["C", 0.0, 0.8333, 0.1264], ["C", 0.0, 0.3333, 0.1264], ["Si", 0.1667, 0.6667, 0.1686], ["Si", 0.3333, 0.0, 0.1686], ["Si", 0.1667, 0.1667, 0.1686], ["Si", 0.3333, 0.5, 0.1686], ["Si", 0.5, 0.8333, 0.1686], ["Si", 0.5, 0.3333, 0.1686], ["Si", 0.6667, 0.6667, 0.1686], ["Si", 0.8333, 0.0, 0.1686], ["Si", 0.6667, 0.1667, 0.1686], ["Si", 0.8333, 0.5, 0.1686], ["Si", 0.0, 0.8333, 0.1686], ["Si", 0.0, 0.3333, 0.1686], ["C", 1.0, 0.5, 0.1825], ["C", 0.1667, 0.8333, 0.1825], ["C", 0.0, 0.0, 0.1825], ["C", 0.1667, 0.3333, 0.1825], ["C", 0.3333, 0.6667, 0.1825], ["C", 0.3333, 0.1667, 0.1825], ["C", 0.5, 0.5, 0.1825], ["C", 0.6667, 0.8333, 0.1825], ["C", 0.5, 1.0, 0.1825], ["C", 0.6667, 0.3333, 0.1825], ["C", 0.8333, 0.6667, 0.1825], ["C", 0.8333, 0.1667, 0.1825], ["Si", 1.0, 0.5, 0.2248], ["Si", 0.1667, 0.8333, 0.2248], ["Si", 0.0, 0.0, 0.2248], ["Si", 0.1667, 0.3333, 0.2248], ["Si", 0.3333, 0.6667, 0.2248], ["Si", 0.3333, 0.1667, 0.2248], ["Si", 0.5, 0.5, 0.2248], ["Si", 0.6667, 0.8333, 0.2248], ["Si", 0.5, 1.0, 0.2248], ["Si", 0.6667, 0.3333, 0.2248], ["Si", 0.8333, 0.6667, 0.2248], ["Si", 0.8333, 0.1667, 0.2248], ["C", 0.1667, 0.6667, 0.2388], ["C", 0.3333, 0.0, 0.2388], ["C", 0.1667, 0.1667, 0.2388], ["C", 0.3333, 0.5, 0.2388], ["C", 0.5, 0.8333, 0.2388], ["C", 0.5, 0.3333, 0.2388], ["C", 0.6667, 0.6667, 0.2388], ["C", 0.8333, 0.0, 0.2388], ["C", 0.6667, 0.1667, 0.2388], ["C", 0.8333, 0.5, 0.2388], ["C", 0.0, 0.8333, 0.2388], ["C", 0.0, 0.3333, 0.2388], ["H", 0.1667, 0.6667, 0.2627], ["H", 0.3333, 0.0, 0.2627], ["H", 0.1667, 0.1667, 0.2627], ["H", 0.3333, 0.5, 0.2627], ["H", 0.5, 0.8333, 0.2627], ["H", 0.5, 0.3333, 0.2627], ["H", 0.6667, 0.6667, 0.2627], ["H", 0.8333, 0.0, 0.2627], ["H", 0.6667, 0.1667, 0.2627], ["H", 0.8333, 0.5, 0.2627], ["H", 0.0, 0.8333, 0.2627], ["H", 0.0, 0.3333, 0.2627], ["O", 0.7033, 0.7057, 0.7468], ["O", 0.7043, 0.1691, 0.9015], ["B", 0.3743, 0.6922, 0.6765], ["O", 0.6372, 0.7175, 0.8342], ["Hf", 0.1898, 0.3268, 0.8953], ["O", 0.5097, 0.7657, 0.6882], ["O", 0.6284, 0.3188, 0.8214], ["B", 0.7671, 0.6289, 0.7571], ["O", 0.6561, 0.4676, 0.6852], ["O", 0.485, 0.5676, 0.7754], ["Hf", 0.5055, 0.6618, 0.9375], ["O", 0.5353, 0.5159, 0.6472], ["O", 0.229, 0.4246, 0.7775], ["O", 0.5711, 0.8147, 0.7641], ["B", 0.7898, 0.7707, 0.8913], ["O", 0.7051, 0.129, 0.7406], ["O", 0.019, 0.0248, 0.727], ["O", 0.8467, 0.2516, 0.6966], ["O", 0.4934, 0.8066, 0.9073], ["B", 0.7764, 0.248, 0.7244], ["B", 0.882, 0.5141, 0.7273], ["O", 0.334, 0.9496, 0.918], ["O", 0.5311, 0.0001, 0.8076], ["Hf", 0.5197, 0.9951, 0.8956], ["B", 0.3287, 0.3437, 0.8388], ["O", 0.0617, 0.7368, 0.8348], ["B", 0.2433, 0.3118, 0.7182], ["O", 0.9041, 0.771, 0.9052], ["O", 0.8681, 0.6246, 0.7384], ["B", 0.455, 0.117, 0.6606], ["O", 0.4768, 0.0567, 0.854], ["O", 0.9577, 0.4819, 0.9647], ["O", 0.3967, 0.0721, 0.7709], ["O", 0.2227, 0.9829, 0.8226], ["B", 0.0512, 0.053, 0.7566], ["O", 0.8658, 0.1844, 0.9647], ["O", 0.0054, 0.2927, 0.9219], ["B", 0.5882, 0.7005, 0.7613], ["O", 0.9761, 0.8717, 0.8086], ["O", 0.4057, 0.492, 0.842], ["B", 0.2508, 0.0148, 0.7627], ["O", 0.7982, 0.6465, 0.6477], ["O", 0.6573, 0.8201, 0.9629], ["O", 0.817, 0.9566, 0.8202], ["B", 0.1735, 0.1173, 0.9488], ["O", 0.1499, 0.8446, 0.647], ["B", 0.5352, 0.9836, 0.8376], ["O", 0.4996, 0.5046, 0.9631], ["O", 0.1278, 0.9458, 0.6912], ["Hf", 0.8885, 0.3552, 0.8939], ["O", 0.8377, 0.1689, 0.6483], ["Hf", 0.5907, 0.5129, 0.8166], ["Hf", 0.098, 0.5815, 0.8486], ["B", 0.7313, 0.4098, 0.8421], ["O", 0.7121, 0.5215, 0.8511], ["O", 0.3981, 0.8841, 0.728], ["O", 0.1572, 0.3559, 0.6497], ["Hf", 0.1961, 0.7326, 0.7312], ["O", 0.6488, 0.6874, 0.8996], ["O", 0.3456, 0.6611, 0.9626], ["B", 0.619, 0.3346, 0.674], ["O", 0.1678, 0.8784, 0.7529], ["O", 0.3016, 0.153, 0.9642], ["O", 0.0408, 0.0239, 0.963], ["B", 0.3293, 0.9268, 0.9475], ["O", 0.1801, 0.1688, 0.9213], ["O", 0.7823, 0.3728, 0.7332], ["O", 0.3067, 0.6898, 0.8546], ["O", 0.8271, 0.8687, 0.8679], ["B", 0.0863, 0.8622, 0.8227], ["O", 0.0064, 0.5494, 0.7119], ["B", 0.7941, 0.1322, 0.6769], ["O", 0.3594, 0.3999, 0.7366], ["Hf", 0.4746, 0.6806, 0.8682], ["O", 0.1922, 0.1029, 0.7661], ["O", 0.8448, 0.3966, 0.8521], ["O", 0.6882, 0.3413, 0.9658], ["O", 0.6709, 0.8403, 0.647], ["O", 0.9991, 0.4994, 0.6479], ["B", 0.1294, 0.0575, 0.7073], ["O", 0.7098, 0.9985, 0.6878], ["B", 0.0991, 0.9242, 0.6615], ["O", 0.2554, 0.629, 0.6947], ["B", 0.1768, 0.5173, 0.7844], ["O", 0.0226, 0.9824, 0.6481], ["O", 0.2093, 0.6275, 0.7641], ["B", 0.6667, 0.5509, 0.6602], ["O", 0.0459, 0.5954, 0.8948], ["Hf", 0.4204, 0.1299, 0.8156], ["O", 0.7356, 0.5694, 0.7844], ["O", 0.3865, 0.3053, 0.8146], ["B", 0.9202, 0.9591, 0.8021], ["B", 0.7601, 0.8486, 0.8412], ["O", 0.2436, 0.1937, 0.7051], ["O", 0.3622, 0.5181, 0.9023], ["B", 0.63, 0.868, 0.6737], ["Hf", 0.5342, 0.9753, 0.76], ["O", 0.9466, 0.0345, 0.776], ["O", 0.8205, 0.4639, 0.9233], ["O", 0.3603, 0.1532, 0.6473], ["O", 0.2356, 0.2505, 0.8584], ["Hf", 0.0748, 0.4326, 0.6816], ["O", 0.4882, 0.0188, 0.6479], ["O", 0.1879, 0.8382, 0.9611], ["O", 0.3477, 0.6781, 0.6468], ["O", 0.5295, 0.1991, 0.6856], ["O", 0.6717, 0.3337, 0.6459], ["B", 0.3529, 0.4623, 0.7625], ["B", 0.9986, 0.2639, 0.9516], ["O", 0.0669, 0.3832, 0.8703], ["O", 0.5821, 0.9146, 0.8557], ["O", 0.131, 0.3223, 0.9658], ["O", 0.457, 0.9813, 0.9636], ["Hf", 0.9916, 0.6855, 0.9277], ["B", 0.8156, 0.4279, 0.9526], ["O", 0.1362, 0.3396, 0.7126], ["O", 0.8633, 0.666, 0.9639], ["O", 0.0992, 0.4998, 0.8088]]}, "definitions": "The barrier for holes is the channel's valence edge less the insulator's, and that for electrons is the insulator's conduction edge less the channel's. By our own rule, the glass's valence edge passes over one filled level for every 20 anions, which in oxides usually puts it 0.2 to 0.7 eV under the highest, and with nitrogen can put it further. Its conduction edge passes over up to as many empty levels that are spread over fewer than ten atoms.", "run_times": ["r²SCAN and HSE06 on the channel's crystal (8 atoms): 8 s on 16 vCPUs (Intel Xeon).", "melt, quench and vibrations of the glass with PET-MAD, 6 runs (114 atoms): 2,106 to 2,471 s each on 4 vCPUs (AMD EPYC).", "r²SCAN relaxation of the glass in the DFT code, 6 runs (114 atoms): 298 to 547 s each on 16 vCPUs (AMD EPYC).", "levels of the glass in the DFT code, once with HSE06 and twice with dielectric-dependent PBE0, 6 runs (114 atoms): 301 to 802 s each on 16 vCPUs (AMD EPYC, Intel Xeon).", "melt and quench of the insulator on the channel with PET-MAD, 10 runs (286 atoms): 1,224 to 2,469 s each on 16 vCPUs (AMD EPYC).", "r²SCAN relaxation of the stack in the DFT code, 10 runs (382 atoms): 281 to 512 s each on 16 vCPUs (Intel Xeon)."]}